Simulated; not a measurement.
{"formula": "MnNiSb", "space_group": "F-43m", "property": "sound speeds, the Debye temperature, and rough estimates of the thermal conductivity", "method": {"name": "Christoffel's equation for sound, starting from the crystal as relaxed in revTPSS", "program": "VASP 6.6.1", "in_general": "The elastic constants, from strained cells in the ground state's own method, give the speeds and the Debye temperature. Cahill's model gives the conductivity of a glass, and Slack's formula a rough one for the crystal, with no scattering calculated and the anharmonicity guessed from Poisson's ratio. In our test on 51 measured crystals, with r²SCAN's elastic constants, Slack's was typically off by a factor of 2.6, either way. The ground state's own program gives the stresses. Our own scripts fit the elastic constants to them, and apply the published formulas."}, "values": {"longitudinal_sound_speed_of_a_polycrystal_in_km/s": null, "shear_sound_speed_of_a_polycrystal_in_km/s": null, "Debye_mean_of_the_sound_speeds_in_km/s": null, "highest_sound_speed_in_any_direction_in_km/s": null, "lowest_sound_speed_in_any_direction_in_km/s": null, "acoustic_impedance_of_a_polycrystal_in_MRayl": null, "Debye_temperature_from_the_elastic_constants_in_K": null, "least_lattice_thermal_conductivity_at_300_K_by_Cahill's_model_in_W/(m_K)": null, "lattice_thermal_conductivity_at_300_K_by_Slack's_formula_in_W/(m_K)": null}, "structure": {"cell": {"a": 5.851}, "sites": [["Mn", "4a", 0, 0, 0], ["Ni", "4c", 0.25, 0.25, 0.25], ["Sb", "4b", 0.5, 0.5, 0.5]], "relaxed_in": "revTPSS", "starting_structure": "a measured one from the Crystallography Open Database"}, "notes_on_the_results": {"notes": ["Sound, from the elastic constants by VASP's revTPSS: not settled. A strained cell lies 2.4 meV per atom lower than it would if its stress were linear in the strain, so the stresses give no reliable elastic constants. That can happen where a strain lets an open shell's orbitals or spins settle into another state, or where the crystal is near an instability."]}, "run_times": {"this_calculation": ["The learned potential PET-OMat, finite-difference Hessian to precondition DFT's relaxation, 3 runs (3 atoms): 1 to 10 s each on 4 vCPUs (AMD EPYC), summing to 21 s.", "VASP, revTPSS relaxation in a fixed cell for the elastic constants, 2 runs (3 atoms, 18×18×18 k-mesh, spin-polarised): 81 min (5 steps) and 4.1 h (3 steps) on 32 vCPUs (AMD EPYC).", "VASP, revTPSS relaxation in a fixed cell for the elastic constants (3 atoms, 18×18×18 k-mesh, spin-polarised, 1 step): 3.3 min on 16 vCPUs (Intel Xeon).", "Together these used 174 vCPU-hours."]}}